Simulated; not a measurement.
{"formula": "Cu6As4S9", "space_group": "P1", "property": "point defect", "of": {"defect": "interstitial S"}, "method": {"name": "r²SCAN supercell at one k-point, searched from several starting structures in PBEsol, corrected for its size, and set against HSE06's band edges", "program": "VASP 6.6.1, with our DFT code for the band edges and the permittivity, and pydefect 0.10.1 for the correction"}, "notes": ["Only its likeliest places were calculated, so a lower one may have been missed. Only the nearest neighbours are listed, so longer bonds may be left out.", "The remaining notes are on the crystal's structure and ground state.", "r²SCAN puts Cu's and Ag's filled d levels too high, so such a compound's gap is typically 0.6 to 1.1 eV too narrow, and can close."], "caution": "Some of these results are doubtful; see the notes after them.", "structure": {"cell": {"a": 9.078, "b": 9.07, "c": 9.829, "alpha": 90.11, "beta": 107.75, "gamma": 109.44}, "sites": [["Cu", "1a", 0, 0, 0], ["Cu", "1a", 0.0441, 0.3502, 0.8063], ["Cu", "1a", 0.1327, 0.0503, 0.3971], ["Cu", "1a", 0.3369, 0.4508, 0.5994], ["Cu", "1a", 0.378, 0.7764, 0.4043], ["Cu", "1a", 0.4468, 0.143, 0.1904], ["Cu", "1a", 0.4979, 0.4978, 0.9969], ["Cu", "1a", 0.5759, 0.1692, 0.6014], ["Cu", "1a", 0.647, 0.5259, 0.3848], ["Cu", "1a", 0.6911, 0.9051, 0.1918], ["Cu", "1a", 0.8043, 0.5962, 0.8066], ["Cu", "1a", 0.8518, 0.9369, 0.6099], ["As", "1a", 0.091, 0.6983, 0.6134], ["As", "1a", 0.1764, 0.3894, 0.2177], ["As", "1a", 0.2558, 0.7536, 0.999], ["As", "1a", 0.2811, 0.0657, 0.7817], ["As", "1a", 0.5095, 0.8319, 0.7843], ["As", "1a", 0.756, 0.2549, 1.0007], ["As", "1a", 0.8713, 0.2854, 0.3738], ["As", "1a", 0.9286, 0.6106, 0.2052], ["S", "1a", 0.054, 0.1022, 0.8004], ["S", "1a", 0.0816, 0.4387, 0.5982], ["S", "1a", 0.1313, 0.7963, 0.3941], ["S", "1a", 0.2015, 0.1509, 0.2019], ["S", "1a", 0.2493, 0.4914, 1.0094], ["S", "1a", 0.3359, 0.1976, 0.6002], ["S", "1a", 0.4014, 0.5328, 0.3963], ["S", "1a", 0.4363, 0.8856, 0.2058], ["S", "1a", 0.4889, 0.2433, 0.9887], ["S", "1a", 0.549, 0.5988, 0.7955], ["S", "1a", 0.5932, 0.9258, 0.5995], ["S", "1a", 0.6343, 0.2735, 0.4048], ["S", "1a", 0.6999, 0.6543, 0.1972], ["S", "1a", 0.7409, 0.9893, 0.9866], ["S", "1a", 0.7831, 0.3352, 0.7942], ["S", "1a", 0.8367, 0.6815, 0.5946], ["S", "1a", 0.8799, 0.0429, 0.4027], ["S", "1a", 0.9964, 0.7473, 0.0107]], "relaxed_in": "r²SCAN", "starting_structure": "a measured one from the Crystallography Open Database"}, "values": {"host_band_gap_eV": 1.11, "stable_charges": [0, -2], "further_charges_may_be_stable": true, "transition_levels": [{"charges": "0/-2", "above_valence_band_eV": 0.77, "below_conduction_band_eV": 0.34}], "formation_energy_with_fermi_level_at_valence_band_top_eV": {"0": 1.72, "-2": 3.25}, "formation_energy_with_fermi_level_in_mid_gap_eV": 1.72, "growth_for_these_energies": {"favours_the_defect": "most", "chemical_potentials_from_elements_at_0_K_eV": {"S": -0.34}, "in_equilibrium_with": ["the phases into which the crystal would decompose, in its place", "elemental As", "solid As₄S₄ from the Materials Project"]}}, "ground_state": {"method": "r²SCAN", "program": "our DFT code", "energy_above_hull_meV_per_atom": 32, "magnetic_order": "none"}, "notes_on_the_results": {"notes": ["Charges from 0 to −2 were calculated, in a supercell of 76 atoms whose images lie 10.5 Å apart. There, at one mean-value k-point, away from Γ, VASP relaxed ten defect structures with PBEsol, and then, with r²SCAN, the best at each charge that the defect held. A relaxation stops, often at its first step in the second functional, once it is predicted to gain under 4 meV more in the first or 8 meV in the second, and that gain is counted. One that runs out of steps may have up to 50 meV left. The size correction (after Kumagai and Oba) uses a static permittivity of 13.0 to 15.3 by axis, from our DFT code's perturbation theory with r²SCAN. That functional gives this crystal a direct gap of only 0.52 eV, so the permittivity is a rough one, from a coarse k-mesh that avoids the points of high symmetry.", "Aligned by the mean electrostatic potential, HSE06's valence-band top lies 0.54 eV below r²SCAN's, and its conduction-band bottom 0.07 eV above r²SCAN's, whose gap is 0.50 eV with the supercell's settings. Unless it is said below, a deep level stays put while those edges move, so its depth changes by that edge's shift.", "The level (0/−2) takes more than one electron at once, and there the charge −1 lies at most 0.34 eV higher (which is what a free electron adds to the charge of 0), so the size of any negative U isn't known.", "At a charge of −2, it has 2 As at 2.23 to 2.30 Å and 1 Cu at 2.56 Å, and one S atom has moved 1.2 Å away from it. At a charge of 0, it has 1 S at 2.07 Å and 1 As at 2.22 Å, and one As atom has moved 0.9 Å away from it.", "These energies put the crystal 32 meV per atom above its competing phases of other formulas, so it is taken as level with them, which narrows the chemical potentials' range or fixes them. From its element at 0 K, whatever else that would form, it costs 0.34 eV less.", "No run was made at a positive charge, since the search stops where PBEsol shows no level of the defect's own for more holes, so such a state isn't ruled out."], "on_the_method": {"known_error": "This sort of defect wasn't checked systematically, but donors' levels deeper than 0.1 eV were 0.4 eV from measured ones on average, and anion vacancies' 0.6 eV; formation energies were 0.5 eV off for Schottky and Frenkel pairs, nearly all in halides, and a like calculation of neutral oxygen vacancies was 0.8 eV off."}}, "run_times": {"this_property": ["Our DFT code, r²SCAN single point (38 atoms, 18 k-points): 11 s on 16 vCPUs (AMD EPYC).", "Our DFT code, HSE06 single point with band energies (38 atoms, 12 k-points, bands at 3 k-points): 6.2 min on 32 vCPUs (AMD EPYC).", "Our DFT code, r²SCAN single point with band energies (38 atoms, 36 k-points, bands at 4 k-points): 49 s on 16 vCPUs (AMD EPYC).", "Our DFT code, r²SCAN DFPT permittivity and Born charges with their ground state (38 atoms, 12 k-points): 25 min on 16 vCPUs (AMD EPYC).", "Our DFT code, r²SCAN DFPT Γ-point phonons with their ground state (38 atoms, 12 k-points): 8.3 min on 16 vCPUs (AMD EPYC).", "pydefect, finite-size charge corrections, 6 runs: 2 to 3 s each on 4 vCPUs, summing to 14 s.", "Its runs, timed or not, include those on the perfect crystal, and any on an element, but not those behind its hull of competing phases."]}}